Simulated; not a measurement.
{"formula": "Rb2TlNpCl6", "space_group": "P2_1/c", "property": "magnetic ordering temperature, exchange couplings and magnons", "method": {"name": "r²SCAN+U (U = 1 eV on Np) fit to collinear orders' energies, with a classical Monte Carlo", "program": "The DFT code and UppASD 6.0.2", "known_error": "Our tests had too few crystals with such spins to give its error."}, "notes": ["These values belong to the calculated collinear order, which may well not be the real one, and another order would have others.", "The couplings are from the energies of collinear orders, with the relaxed crystal held. 13 runs were made, in cells of up to 40 atoms. The k-meshes have 8 to 18 points.", "The Curie–Weiss temperature is much rougher than an ordering temperature, and can have the wrong sign where couplings compete.", "With the same couplings, quantum spins S would have mean-field and Curie–Weiss temperatures (S + 1)/S times as large as these classical ones.", "With a U the couplings and magnons may still be too strong. Classical spins order too low, which can hide that in the temperature.", "The remaining notes are on the crystal's structure and ground state.", "The ground state's moments on neptunium are the spins alone, without the orbital moments that spin–orbit coupling brings. The real moments on neptunium, and their order, may be quite different, or they may vanish.", "With spin–orbit coupling a gap in r²SCAN+U is usually too narrow, so it needn't be nearer the real one than the gap without.", "r²SCAN+U can choose the wrong magnetic order, or give one to a crystal that really has none."], "caution": "Some of these results are doubtful; see the notes after them.", "values": {"curie_temperature_K": null}, "structure": {"cell": {"a": 7.649, "b": 8.297, "c": 13.17, "beta": 123.47}, "sites": [["Rb", "4e", 0.2155, 0.0781, 0.7471], ["Tl", "2a", 0, 0, 0], ["Np", "2d", 0.5, 0, 0.5], ["Cl", "4e", 0.1536, 0.1784, 0.4437], ["Cl", "4e", 0.2644, 0.7203, 0.4318], ["Cl", "4e", 0.3939, 0.055, 0.2666]], "relaxed_in": "r²SCAN+U (U = 1 eV on Np)", "starting_structure": "a calculated one from the Alexandria database"}, "ground_state": {"method": "r²SCAN+U", "program": "dft", "energy_above_hull_meV_per_atom": 29, "magnetic_order": "ferromagnetic", "kind_of_order_is_decided_in_this_method": false}, "notes_on_the_results": {"notes": ["The fit is too poor for any of the figures below to be given as a value. Such a misfit comes from couplings of more than two spins, from orbitals that are filled differently in different orders, or from longer couplings than could be fitted.", "They are fitted to E = −Σ J e·e over pairs of unit vectors, so a positive J favours parallel spins. There are 4 couplings, out to 8.3 Å, which take in those of longer bonds. Of the couplings, 3 are too small to tell from none, and taken as none. The fit misses the energies by 0.03 meV per spin, where those energies span 0.08 meV per spin. The spins are Np 4.0 μB, by the orders' net moments. Spin–orbit coupling is left out, and the functional describes the f moments of Np badly, so what follows may be far from the truth.", "The chief couplings in meV, each with the first atom's number of such neighbours: Np–Np +0.02 (2 at 8.30 Å).", "All of one atom's couplings add up to: Np +0.04 meV.", "In the model this order is stable against every small turn, so no spiral, canting or other order lies lower.", "In a classical Monte Carlo (UppASD) it orders at 0.00 K, against 0.16 K in mean field. Its couplings of over a twentieth of the strongest join the spins only into chains. The Monte Carlo's figure then rests on what little holds the order together, and on the shape of the sample that was simulated, so it isn't given as a value. Whether and where the real crystal orders would also depend on quantum fluctuations and on the anisotropy, which is left out. The Curie–Weiss temperature is +0.16 K for these classical spins.", "Magnons, by UppASD's linear spin-wave theory without anisotropy: their band is 0.04 meV wide, and the long waves depend too much on distant couplings to be settled.", "The remaining notes are on the crystal's structure and ground state.", "The magnetic order is undecided, since the lowest states are too close to rank with confidence. The spins lie 7.6 Å or more apart and hardly couple, so they would be paramagnetic at all but the lowest temperatures."]}, "run_times": {"this_property": ["r²SCAN+U single point, 13 runs (spin-polarised): from 33 s (20 atoms, 18 k-points) to 2.0 min (40 atoms, 9 k-points) on 16 vCPUs, summing to 16 min.", "UppASD, classical Heisenberg Monte Carlo temperature scan with the model's ground state and spin waves (2 spins and 2 couplings per cell, supercells of some thousands of spins): 25 s on 16 vCPUs (Intel Xeon).", "Together these used 4.2 vCPU-hours."]}}